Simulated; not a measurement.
{"formula": "YRu2B2", "space_group": "Fddd", "property": "optical response and colour of a metal", "method": {"name": "r²SCAN", "program": "dft", "known_error": "In our tests on 21 metals, its reflectance near 633 nm missed the measured one by 4 percentage points in the median, but by 19 to 28 in copper, TiN and AuAl₂, and in an earlier test by 38 in VN."}, "notes": ["The spectrum is that of independent particles, without local fields or spin–orbit coupling. The free electrons' damping isn't calculated, but taken as 0.1 eV. The transitions between bands are smeared by 0.1 eV, and their lifetimes, which would smooth peaks and dips, are left out.", "A reflectance is a flat surface's at normal incidence, and the colour is that of its mirror reflection in daylight. They and ε are means over polarisations. The film is free-standing and has that mean ε, and the sunlight is AM1.5G. The sphere is far smaller than the wavelength, and a value for a range is a mean over photon energy.", "The lowest plasmon is taken as the first energy at which ε₁ rises through zero with an ε₂ under 2, or under 5 if that zero is sharp. The strongest peak of energy loss can lie far higher. Over 8 eV ε₁ often grazes zero, so the plasmon can be many eV wide, and another zero could have counted. Its energy hasn't been tested against measurement."], "caution": "The crystal's structure or ground state is in some doubt; see the notes after the results.", "structure": {"origin_choice": 2, "cell": {"a": 6.611, "b": 8.903, "c": 9.69}, "sites": [["Y", "8a", 0.125, 0.125, 0.125], ["Ru", "16g", 0.125, 0.125, 0.4865], ["B", "16f", 0.125, 0.4359, 0.125]], "relaxed_in": "r²SCAN", "starting_structure": "a calculated one, made by putting other elements into a structure from the Materials Project or the Crystallography Open Database and relaxing it with the learned potential PET-OMat"}, "values": {"unscreened_plasma_energy_of_free_electrons_eV": 2.88, "least_unscreened_plasma_energy_over_polarisations_eV": 1.7, "polarisation_of_plasmon_and_onset": "along b", "lowest_plasmon_eV": 15.68, "interband_onset_eV": null, "reflectance_percent": {"450 nm": 46, "550 nm": 51, "633 nm": 52, "650 nm": 53}, "permittivity_at_633_nm": {"ε1": 4.9, "ε2": 22}, "interband_ε2": {"0.5 eV": 34, "0.75 eV": 23, "1 eV": 20, "1.25 eV": 23, "1.5 eV": 23, "2 eV": 21, "3 eV": 15, "5 eV": 9.7}, "colour_CIELAB": {"L*": 77, "a*": -1, "b*": 5, "C*": 5}, "sunlight_absorbed_by_an_opaque_piece_percent": 48, "daylight_through_a_10_nm_film_percent": 23, "width_of_hyperbolic_range_eV": 0.0, "absorption_of_a_small_sphere_in_water_um2_per_um3": {"400 to 700 nm": 14, "700 to 1350 nm": 4.6}, "mean_interband_ε2_from_800_to_2500_nm": 23}, "ground_state": {"method": "r²SCAN", "program": "dft", "energy_above_hull_meV_per_atom": 0, "magnetic_order": "none"}, "notes_on_the_results": {"notes": ["The free electrons' plasma energy is 2.88 eV (1.7 along a, 3.6 along b and 3.1 along c). The plasmon is given for light polarised along b, where the crystal conducts best. That polarisation's ε₁ first rises through zero at 1.09 eV, but with an ε₂ of 16 that is too damped to count as a plasmon. The lowest zero that is sharp, or has little loss, is the plasmon at 15.68 eV.", "For light polarised along b, the ε₂ of the transitions between bands is already over 1 at 0.3 eV, the lowest energy that is looked at, so no onset is given. A clear window, in which it stays under 1 just above the plasmon, is looked for only where the plasmon lies under 5 eV.", "At 633 nm, depending on the polarisation, it reflects 55% along a, 53% along b and 49% along c, a contrast of 6 points.", "The absorption of a small sphere of it in water has no strong, clear peak between 0.5 and 5 eV, but rises to 50 μm² per μm³ by 5 eV. The sphere's plasmon needs ε₁ near −3.5 and a small ε₂.", "From 4.87 eV to 5.87 eV, ε₁ is negative for one polarisation and positive for another, and that is the widest of several such stretches. But to count as hyperbolic it has to be larger in size than ε₂ in both, and no such range is 0.05 eV wide. Within that stretch it comes nearest at 5.68 eV, where ε is 1.7 + 8.3i along a, −1.4 + 7.0i along b and −0.99 + 7.2i along c.", "The remaining notes are on the crystal's structure and ground state.", "Learned potentials relaxed some other structures of this formula and put them higher, and DFT didn't calculate them, so one may still be lower."]}, "run_times": {"this_property": ["r²SCAN single point with independent-particle optics (10 atoms, 8×8×8 k-mesh, 125 bands, k·p interpolation between the k-points): 2.1 min on 4 vCPUs (AMD EPYC)."]}}